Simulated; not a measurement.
{"formula": "W2Mn21C6", "space_group": "Fm-3m", "property": "orbital make-up of the electronic states", "method": {"name": "r²SCAN, with Löwdin's projections of the states", "program": "our DFT code", "known_error": "In our tests on 61 crystals, our DFT code and VASP agreed within 0.05 eV on a centre and 1 point on a share nine times in ten, but another choice of orbitals often changes a share by 10 to 60% of itself, and typically moves a centre by 0.1 eV, or by 0.3 for an early metal's d and 0.7 for a metal's p."}, "notes": ["Our DFT code projects the states on free atoms' orbitals, made orthogonal by Löwdin's method, and our own script averages over energy, so counts and shares are approximate.", "A shell's centre is the mean energy of the middle 80% of its filled states, over all its element's atoms, and its marks are the means around their 10% and 90% points. Its count includes its share of the bonds, so a formally empty shell has one too.", "Energies are from the Fermi level, and states are counted down to −12 eV, or −17 for W 5d and C 2p. A shell may have gaps between its marks, so its centre is a mean and needn't be a level. Weight in a distant band can pull a mark far out, and the centre too.", "Densities of states are of both spins, and are converged to about 5%, except beside narrow peaks and in dips. Those at the Fermi level are averaged over about 0.1 eV, so beside a steep edge they take in its tail.", "The rest of the states lies in shells that aren't named, such as most elements' outer s, or in no orbital, as between the atoms. Most metals' empty p shells aren't projected on, so their neighbours' counts and shares take in part of that weight.", "These states are calculated without spin–orbit coupling, which would split W 5d.", "The remaining notes are on the crystal's structure and ground state.", "A non-collinear magnetic order, of which none was calculated, may be lower.", "r²SCAN can give a metal moments that are too large, or that the real one lacks, and can choose the wrong order.", "r²SCAN's large moments on Mn made several metals' volumes over 5% too large in our tests."], "caution": "The crystal's structure or ground state is in some doubt; see the notes after the results.", "structure": {"cell": {"a": 10.681}, "sites": [["W", "8c", 0.25, 0.25, 0.25], ["Mn", "4a", 0, 0, 0], ["Mn", "32f", 0.3842, 0.3842, 0.3842], ["Mn", "48h", 0, 0.1704, 0.1704], ["C", "24e", 0.2805, 0, 0]], "relaxed_in": "r²SCAN", "starting_structure": "a calculated one from the Alexandria database"}, "values": {"filled_shells": {"W 5d": {"electrons_per_atom": 5.1, "centre_eV": -2.85, "lower_mark_eV": -4.8, "upper_mark_eV": -1.0}, "Mn 3d": {"electrons_per_atom": 5.7, "centre_eV": -2.7, "lower_mark_eV": -5.1, "upper_mark_eV": -0.7}, "C 2p": {"electrons_per_atom": 3.5, "centre_eV": -5.28, "lower_mark_eV": -7.0, "upper_mark_eV": -2.6}}, "states_at_the_fermi_level_per_eV_per_atom": 0.41, "mean_states_per_eV_per_atom_in_ranges_from_the_fermi_level": {"−1.5 to 0 eV": 0.82, "−0.3 to 0 eV": 0.61, "0 to 0.3 eV": 0.55, "0 to 1.5 eV": 0.85}, "shares_at_the_fermi_level_percent": {"Mn 3d": 83, "W 5d": 5, "C 2p": 4, "the rest": 8}, "states_at_the_fermi_level_per_eV_per_atom_of_its_element": {"W 5d": 0.29, "Mn 3d": 0.47, "C 2p": 0.078}}, "ground_state": {"method": "r²SCAN", "program": "our DFT code", "energy_above_hull_meV_per_atom": 102, "magnetic_order": "ferrimagnetic", "kind_of_order_is_decided_in_this_method": false}, "notes_on_the_results": {"notes": ["Within 1.5 eV of the Fermi level the density of states, per eV and atom and averaged over about 0.1 eV, is highest (1.14) at −1.40 eV. Within 1.5 eV of the Fermi level it is lowest (0.41) at the Fermi level.", "The remaining notes are on the crystal's structure and ground state.", "The magnetic order is undecided, since the lowest states are too close to rank with confidence.", "In its magnetic order, a distortion strains the crystal by up to 0.7% and shifts atoms by up to 0.08 Å, which is averaged out in the structure that is given."]}, "run_times": {"this_property": ["Our DFT code, r²SCAN single point with density of states (29 atoms, 252 k-points, 1,452-point k-mesh for the density of states, spin-polarised): 37 min on 16 vCPUs (Intel Xeon)."]}}